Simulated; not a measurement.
{"formula": "MgPd5Ga", "space_group": "P4/mmm", "property": "orbital make-up of the electronic states", "method": {"name": "r²SCAN, with Löwdin's projections of the states", "program": "our DFT code", "known_error": "In our tests on 61 crystals, our DFT code and VASP agreed within 0.05 eV on a centre and 1 point on a share nine times in ten, but another choice of orbitals often changes a share by 10 to 60% of itself, and typically moves a centre by 0.1 eV, or by 0.3 for an early metal's d and 0.7 for a metal's p."}, "notes": ["Our DFT code projects the states on free atoms' orbitals, made orthogonal by Löwdin's method, and our own script averages over energy, so counts and shares are approximate.", "A shell's centre is the mean energy of the middle 80% of its filled states, over all its element's atoms, and its marks are the means around their 10% and 90% points. Its count includes its share of the bonds, so a formally empty shell has one too.", "Energies are from the Fermi level, and states are counted down to −12 eV, or −17 for Ga 4s and Ga 4p. A shell may have gaps between its marks, so its centre is a mean and needn't be a level. Weight in a distant band can pull a mark far out, and the centre too.", "Densities of states are of both spins, and are converged to about 5%, except beside narrow peaks and in dips. Those at the Fermi level are averaged over about 0.1 eV, so beside a steep edge they take in its tail.", "The rest of the states lies in shells that aren't named, such as most elements' outer s, or in no orbital, as between the atoms. Most metals' empty p shells aren't projected on, so their neighbours' counts and shares take in part of that weight."], "values": {"filled_shells": {"Pd 4d": {"electrons_per_atom": 9.4, "centre_eV": -2.45, "lower_mark_eV": -4.2, "upper_mark_eV": -0.8}, "Ga 4s": {"electrons_per_atom": 1.2, "centre_eV": -6.85, "lower_mark_eV": -8.2, "upper_mark_eV": -1.8}, "Ga 4p": {"electrons_per_atom": 2.0, "centre_eV": -3.35, "lower_mark_eV": -5.1, "upper_mark_eV": -0.6}}, "states_at_the_fermi_level_per_eV_per_atom": 0.43, "mean_states_per_eV_per_atom_in_ranges_from_the_fermi_level": {"−1.5 to 0 eV": 1.29, "−0.3 to 0 eV": 0.86, "0 to 0.3 eV": 0.33, "0 to 1.5 eV": 0.25}, "shares_at_the_fermi_level_percent": {"Pd 4d": 57, "Ga 4p": 15, "Ga 4s": 2, "the rest": 25}, "states_at_the_fermi_level_per_eV_per_atom_of_its_element": {"Pd 4d": 0.35, "Ga 4s": 0.073, "Ga 4p": 0.46}}, "structure": {"cell": {"a": 4.079, "c": 6.643}, "sites": [["Mg", "1a", 0, 0, 0], ["Pd", "1c", 0.5, 0.5, 0], ["Pd", "4i", 0, 0.5, 0.2818], ["Ga", "1d", 0.5, 0.5, 0.5]], "relaxed_in": "r²SCAN", "starting_structure": "a calculated one from the Alexandria database"}, "ground_state": {"method": "r²SCAN", "program": "our DFT code", "energy_above_hull_meV_per_atom": 76, "magnetic_order": "none"}, "notes_on_the_results": {"notes": ["Within 1.5 eV of the Fermi level the density of states, per eV and atom and averaged over about 0.1 eV, is highest (2.40) at −1.25 eV. Within 1.5 eV of the Fermi level it is lowest (0.16) at +1.35 eV."]}, "run_times": {"this_property": ["Our DFT code, r²SCAN single point with density of states (7 atoms, 486 k-points, 2,560-point k-mesh for the density of states): 46 s on 4 vCPUs (Intel Xeon)."]}}